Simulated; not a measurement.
{"formula": "Sc3MgPt2", "space_group": "P4/mmm", "property": "electric field gradients and quadrupole couplings", "method": {"name": "r²SCAN", "program": "dft", "known_error": "These runs use's own PAW data, which differ from the ground state's."}, "notes": ["The gradients are for atoms at rest. Vzz is the tensor's principal value of largest size. A coupling is the size of eQVzz/h, for the isotope's tabulated quadrupole moment Q (Stone, IAEA, INDC(NDS)-0833, 2021). A site's number counts its element's sites in the structure's order.", "Spin–orbit coupling is left out, which can move the gradients at and beside Pt. In our tests it moved some heavy elements' by next to nothing, and Bi's in Bi₂Se₃ by over half.", "We haven't compared a gradient at Pt with measurement, so the known error doesn't cover it."], "caution": "Some of these results are doubtful; see the notes after them.", "values": {"sites": {"Sc1": {"Vzz_1e21_V_per_m2": 1.11, "asymmetry": 0.0, "isotope": "45Sc", "quadrupole_coupling_size_MHz": 5.89, "highest_NQR_line_MHz": 1.26}, "Sc2": {"Vzz_1e21_V_per_m2": 0.97, "asymmetry": 0.0, "isotope": "45Sc", "quadrupole_coupling_size_MHz": 5.14, "highest_NQR_line_MHz": 1.1}, "Mg": {"Vzz_1e21_V_per_m2": 1.21, "asymmetry": 0.0, "isotope": "25Mg", "quadrupole_coupling_size_MHz": 5.8, "highest_NQR_line_MHz": 1.74}, "Pt": {"Vzz_1e21_V_per_m2": -9.51, "asymmetry": 0.0, "Vzz_axis": "along c"}}}, "structure": {"cell": {"a": 3.391, "c": 10.036}, "sites": [["Sc", "1a", 0, 0, 0], ["Sc", "2g", 0, 0, 0.3071], ["Mg", "1d", 0.5, 0.5, 0.5], ["Pt", "2h", 0.5, 0.5, 0.1595]], "relaxed_in": "r²SCAN", "starting_structure": "a calculated one from the Alexandria database"}, "ground_state": {"method": "r²SCAN", "program": "dft", "energy_above_hull_meV_per_atom": 90, "magnetic_order": "none"}, "notes_on_the_results": {"notes": ["By Löwdin's projections in the DFT code, Pt's d orbitals hold 9.04 electrons, and dxy + dx²−y² − (dxz + dyz)/2 − dz² is +0.02, with z along the axis of Vzz. These counts move charge from anions to cations, so they compare only between sites with like neighbours, and to about 0.03 electron. A positive imbalance makes Vzz more positive, but uneven p orbitals, which aren't counted, often outweigh it.", "The gradient at Pt is what is left of large parts that cancel.", "At Sc1, Sc2 and Mg, a coarser mesh of k-points may change the gradient by up to a quarter, or by 0.04 × 10²¹ V/m² where it is small.", "The remaining notes are on the crystal's structure and ground state.", "Another structure of this formula, one from Alexandria in space group Pmc2_1, lies 73 meV per atom below the crystal."]}, "run_times": {"this_property": ["r²SCAN single point with electric field gradients (6 atoms, 3,380 k-points): 39 s on 4 vCPUs (Intel Xeon).", "r²SCAN single point with electric field gradients on a coarser k-mesh as a check (6 atoms, 1,568 k-points): 17 s on 4 vCPUs (Intel Xeon).", "r²SCAN single point (6 atoms, 768 k-points): 19 s on 4 vCPUs (Intel Xeon).", "Together these used 5.0 vCPU-minutes."]}}